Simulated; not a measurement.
{"material": "amorphous SiO₂/largely crystalline HfO₂ with an oxide layer of 75% Th and 25% B", "family": "dipole layers between amorphous silica and largely crystalline hafnia", "design": {"dopant": "B", "codopant": "Th", "share": 75}, "added_cations_1e14_per_cm2": {"B": 1.81, "Th": 5.44}, "method": "Learned potentials made this structure. NEP89 quenched the two films, and PET-MAD relaxed them, and then, with every mass set to 25 u, melted the middle of the stack at 5000 K, held it at 3200 K for 4.5 ps, cooled it to 1400 K in 9 ps and then to 100 K, and relaxed it. r²SCAN at 500 eV (PAW, Γ point, dipole correction) then relaxed it for up to 12 steps, towards 0.12 eV/Å. Atoms tagged 0 stayed where the potentials put them, and those tagged 2 moved as one body. The undoped stacks' and crystalline oxides' values were calculated beforehand in the DFT code, with the same PAW files. A threshold shift is the vacuum step of a blank, which is the same stack with a layer of HfO₂, less this stack's.", "check_against_measurements": "This method missed its check: for six elements, differences between mean shifts were 0.32 V off, where 0.25 was allowed and predicting no change gives 0.44. That supports a large change's direction, and not its size. The other quantities are unchecked. No measured shift was compared for B. No measured shift was compared for Th.", "limits": "There is no silicon channel, gate metal or fixed charge, and the layer was put at the interface by hand. The potentials have no explicit long-range electrostatics. PET-MAD's energies favour large dipoles more than r²SCAN's do, so it probably exaggerates differences between layers. The slab's free faces can set its gap. The melt's height is fixed by an assumed volume for each oxide, which the added thickness mostly repeats.", "note": "This is one small glass. Its step scatters from glass to glass by 0.6 to 1.2 V, depending on the layer, so only the mean of many is a prediction. A state's shares are as the DFT code divides it among the atoms, and another division would give other shares.", "zero_of_the_shifts": "The blank only adds HfO₂ to HfO₂, which should shift nothing, yet its vacuum step lies 0.26 ± 0.05 V from that of the stack with no layer, for an unknown cause. So the zero of these shifts is unsure by about that much, and those from the blank were mostly more negative than the measured ones.", "threshold_shift_of_all_cells_V": {"mean": -0.376, "standard_error": 0.064, "cells": 128, "mean_from_the_stack_with_no_layer": -0.111}, "r2SCAN": {"vacuum_step_hafnia_less_silica_eV": -1.985, "slab_gap_eV": 4.038, "highest_filled_state_shares": {"Si": 0.03, "O": 0.95, "Hf": 0.0, "Th": 0.02, "B": 0.0}, "lowest_empty_state_shares": {"Si": 0.0, "O": 0.39, "Hf": 0.61, "Th": 0.0, "B": 0.0}, "threshold_shift_V": 0.133, "largest_force_left_eV_per_angstrom": 0.085, "dopants": {"B": {"effective_coordination_number": 2.99, "oxygen_bond_angstrom": 1.372, "share_of_its_oxygens_on_Si": 0.17, "share_of_its_oxygens_on_Hf": 0.5}, "Th": {"effective_coordination_number": 6.03, "oxygen_bond_angstrom": 2.364, "share_of_its_oxygens_on_Si": 0.36, "share_of_its_oxygens_on_Hf": 0.57}}, "Si_O_Si_bridges": 43, "oxygens_on_one_Si": 10, "O_O_bonds": 0}, "structure_from_the_learned_potentials": {"cell_angstrom": [10.5, 10.5, 29.0], "elements": "Si Si Si O O O O O Si O O O O O O O O O Si O Si O O O Si O O O O O Si O Si O O Si Si O Si Si Si O O O Si O O O Si O O Si O Si Si O O O O O O O O Si O O O Si Si O Si Si Hf O O Hf Hf O Hf O O O O O O Hf O Hf O Hf Hf O O Hf Hf O O O O Hf O O Hf O O O O Hf Hf Hf O Hf O O O O O Hf O O O O O Hf O Hf Hf O Hf O O O Hf O Hf O O O O O Hf O O O O Th O O B O O Th O O Th O O Th O O B Th O O Th O O", "tags": "10100011001001011011010010101011010110001111011001101101000110010101100012212221222112122222121212221112112111221111212111212122111122222121112111111111111111111111111", "positions_angstrom": [[4.979, 8.276, 11.262], [5.356, 6.507, 5.773], [5.399, 1.872, 9.121], [4.18, 5.397, 5.612], [1.628, 4.806, 5.54], [1.114, 8.47, 7.707], [4.521, 2.932, 9.976], [5.769, 4.022, 11.993], [8.049, 5.33, 5.984], [6.78, 2.412, 8.437], [0.133, 2.478, 12.924], [6.089, 2.103, 5.92], [2.906, 4.525, 7.836], [8.104, 3.624, 18.118], [0.042, 10.028, 5.908], [8.212, 2.916, 11.644], [5.356, 7.018, 12.252], [6.75, 5.894, 5.179], [2.972, 5.597, 9.031], [5.706, 9.523, 12.027], [1.043, 8.726, 6.114], [5.474, 8.018, 9.73], [2.514, 9.02, 5.555], [9.442, 9.755, 8.241], [0.613, 1.648, 9.486], [4.476, 9.098, 7.459], [3.415, 8.679, 11.126], [7.927, 3.803, 6.493], [1.323, 9.33, 12.621], [8.487, 1.21, 6.69], [0.36, 4.664, 10.262], [1.886, 0.944, 10.132], [0.017, 8.71, 8.864], [0.485, 4.831, 11.88], [3.513, 2.834, 5.899], [9.378, 1.84, 12.074], [6.928, 3.066, 12.619], [0.571, 7.324, 5.454], [4.574, 1.642, 6.272], [4.758, 7.742, 8.293], [4.417, 4.109, 11.079], [9.931, 1.247, 10.629], [5.875, 0.794, 10.225], [3.99, 1.133, 12.077], [0.358, 5.767, 5.893], [0.772, 3.242, 9.678], [0.905, 8.682, 10.223], [5.62, 6.753, 7.355], [9.351, 6.058, 8.419], [1.545, 5.668, 9.764], [9.381, 5.015, 9.667], [4.083, 9.208, 5.878], [4.191, 5.384, 10.099], [1.915, 5.297, 12.545], [9.804, 0.37, 7.112], [9.522, 7.47, 9.133], [4.896, 7.964, 5.153], [0.142, 5.61, 7.514], [4.504, 1.344, 7.877], [6.333, 1.53, 12.836], [5.52, 5.522, 14.613], [0.369, 1.413, 7.816], [4.37, 0.25, 5.454], [5.63, 7.003, 13.859], [9.456, 5.36, 5.158], [2.042, 6.843, 12.129], [3.315, 7.041, 8.459], [1.86, 8.329, 11.498], [5.456, 0.604, 11.785], [8.207, 6.273, 7.305], [3.06, 4.377, 6.212], [7.349, 2.369, 6.901], [4.615, 5.013, 19.623], [9.786, 5.218, 23.79], [6.29, 8.025, 23.846], [7.862, 10.284, 19.764], [1.04, 9.176, 23.415], [9.788, 10.468, 23.792], [8.037, 3.925, 23.419], [9.493, 2.201, 16.215], [1.038, 7.706, 22.024], [1.036, 5.181, 21.832], [2.787, 5.218, 23.786], [1.941, 5.178, 14.177], [6.272, 3.814, 19.942], [2.788, 1.342, 22.316], [2.832, 7.797, 16.566], [8.04, 9.175, 23.419], [6.285, 2.775, 23.847], [6.287, 1.339, 22.321], [1.037, 3.926, 23.414], [8.036, 2.454, 22.033], [2.872, 9.162, 19.972], [2.789, 6.592, 22.316], [8.095, 4.928, 19.735], [4.546, 10.431, 21.834], [6.135, 9.145, 19.994], [2.789, 8.028, 23.842], [4.543, 5.182, 21.834], [4.538, 3.926, 23.416], [2.742, 1.147, 20.157], [3.129, 10.314, 14.472], [1.169, 10.358, 19.748], [8.039, 7.705, 22.03], [5.992, 10.186, 15.451], [0.716, 3.597, 17.862], [8.037, 5.178, 21.836], [2.646, 7.702, 18.603], [6.288, 7.713, 18.565], [2.632, 2.373, 17.945], [4.54, 7.706, 22.028], [9.786, 1.34, 22.319], [1.286, 6.183, 18.034], [9.808, 3.646, 19.958], [2.747, 3.691, 16.379], [6.298, 6.366, 20.158], [8.037, 10.429, 21.836], [4.268, 9.346, 15.914], [6.287, 5.216, 23.793], [6.295, 1.132, 20.164], [3.062, 0.646, 16.603], [7.925, 1.026, 18.174], [1.036, 10.431, 21.832], [9.712, 2.262, 18.373], [9.791, 8.027, 23.842], [4.504, 10.44, 19.687], [4.542, 9.176, 23.417], [1.036, 2.455, 22.025], [1.018, 4.897, 19.611], [6.584, 2.451, 16.316], [2.905, 3.858, 19.369], [9.809, 6.233, 19.963], [6.289, 6.589, 22.32], [4.538, 2.456, 22.027], [9.787, 6.59, 22.318], [6.288, 10.466, 23.795], [2.789, 10.468, 23.785], [8.823, 0.734, 13.128], [2.786, 2.778, 23.84], [4.427, 6.569, 18.274], [6.311, 2.455, 18.37], [4.606, 9.173, 18.004], [9.788, 2.777, 23.844], [7.786, 6.14, 18.079], [0.99, 1.144, 18.211], [7.299, 4.609, 16.069], [4.39, 7.742, 14.595], [0.754, 8.754, 18.57], [7.361, 8.023, 15.554], [7.1, 7.614, 14.238], [7.525, 3.401, 14.084], [0.494, 3.604, 15.286], [1.731, 1.671, 14.843], [2.73, 6.301, 20.19], [3.65, 5.722, 16.006], [8.23, 8.632, 18.712], [9.496, 5.287, 15.94], [1.897, 0.902, 12.437], [8.559, 8.574, 15.893], [4.508, 1.586, 18.392], [2.605, 0.75, 15.323], [7.742, 0.916, 15.094], [3.085, 4.215, 12.044], [6.397, 7.657, 16.492], [9.73, 7.308, 17.542], [9.75, 0.769, 20.091], [5.302, 4.326, 17.621]]}, "structure_after_r2SCAN": {"cell_angstrom": [10.5, 10.5, 29.0], "elements": "Si Si Si O O O O O Si O O O O O O O O O Si O Si O O O Si O O O O O Si O Si O O Si Si O Si Si Si O O O Si O O O Si O O Si O Si Si O O O O O O O O Si O O O Si Si O Si Si Hf O O Hf Hf O Hf O O O O O O Hf O Hf O Hf Hf O O Hf Hf O O O O Hf O O Hf O O O O Hf Hf Hf O Hf O O O O O Hf O O O O O Hf O Hf Hf O Hf O O O Hf O Hf O O O O O Hf O O O O Th O O B O O Th O O Th O O Th O O B Th O O Th O O", "tags": "10100011001001011011010010101011010110001111011001101101000110010101100012212221222112122222121212221112112111221111212111212122111122222121112111111111111111111111111", "positions_angstrom": [[4.914, 8.31, 11.223], [5.356, 6.507, 5.773], [5.395, 1.87, 9.11], [4.18, 5.397, 5.612], [1.628, 4.806, 5.54], [1.114, 8.47, 7.707], [4.479, 2.926, 9.922], [5.788, 4.003, 11.879], [8.049, 5.33, 5.984], [6.78, 2.412, 8.437], [0.046, 2.408, 12.765], [6.089, 2.103, 5.92], [2.906, 4.525, 7.836], [7.822, 3.486, 17.846], [0.042, 10.028, 5.908], [8.159, 2.748, 11.429], [5.25, 6.96, 12.082], [6.75, 5.894, 5.179], [2.959, 5.599, 9.019], [5.63, 9.533, 12.036], [1.043, 8.726, 6.114], [5.453, 8.082, 9.712], [2.514, 9.02, 5.555], [9.442, 9.755, 8.241], [0.65, 1.604, 9.443], [4.476, 9.098, 7.459], [3.351, 8.738, 11.14], [7.927, 3.803, 6.493], [1.193, 9.235, 12.612], [8.487, 1.21, 6.69], [0.331, 4.624, 10.218], [1.944, 0.907, 10.042], [0.017, 8.71, 8.864], [0.436, 4.792, 11.837], [3.513, 2.834, 5.899], [9.316, 1.697, 11.934], [6.95, 3.032, 12.465], [0.571, 7.324, 5.454], [4.574, 1.642, 6.272], [4.758, 7.742, 8.293], [4.404, 4.096, 11.021], [9.978, 1.098, 10.548], [5.842, 0.798, 10.231], [3.946, 1.2, 12.073], [0.358, 5.767, 5.893], [0.746, 3.191, 9.689], [0.904, 8.68, 10.205], [5.62, 6.753, 7.355], [9.351, 6.058, 8.419], [1.526, 5.626, 9.748], [9.356, 4.987, 9.639], [4.083, 9.208, 5.878], [4.185, 5.382, 10.07], [1.876, 5.259, 12.454], [9.804, 0.37, 7.112], [9.529, 7.463, 9.139], [4.896, 7.964, 5.153], [0.142, 5.61, 7.514], [4.504, 1.344, 7.877], [6.304, 1.539, 12.815], [5.318, 5.379, 14.398], [0.369, 1.413, 7.816], [4.37, 0.25, 5.454], [5.451, 6.864, 13.679], [9.456, 5.36, 5.158], [2.053, 6.794, 12.053], [3.315, 7.041, 8.459], [1.812, 8.29, 11.489], [5.39, 0.619, 11.781], [8.207, 6.273, 7.305], [3.06, 4.377, 6.212], [7.349, 2.369, 6.901], [4.354, 4.843, 19.327], [9.481, 5.074, 23.475], [5.984, 7.881, 23.53], [7.575, 10.154, 19.448], [0.734, 9.032, 23.099], [9.483, 10.324, 23.476], [7.732, 3.782, 23.104], [9.244, 2.128, 15.966], [0.733, 7.562, 21.709], [0.731, 5.038, 21.517], [2.482, 5.074, 23.471], [1.796, 5.124, 14.075], [5.993, 3.656, 19.652], [2.483, 1.199, 22.001], [2.607, 7.661, 16.314], [7.735, 9.031, 23.104], [5.98, 2.632, 23.531], [5.982, 1.195, 22.006], [0.732, 3.782, 23.099], [7.73, 2.311, 21.717], [2.59, 9.051, 19.654], [2.484, 6.448, 22.001], [7.807, 4.791, 19.439], [4.241, 10.288, 21.518], [5.856, 9.017, 19.746], [2.484, 7.884, 23.526], [4.238, 5.039, 21.519], [4.233, 3.782, 23.101], [2.433, 1.023, 19.832], [2.983, 10.264, 14.29], [0.869, 10.218, 19.434], [7.733, 7.561, 21.715], [5.783, 10.019, 15.223], [0.449, 3.454, 17.624], [7.732, 5.035, 21.521], [2.362, 7.561, 18.328], [6.012, 7.588, 18.319], [2.328, 2.215, 17.68], [4.235, 7.563, 21.713], [9.48, 1.196, 22.004], [1.019, 6.044, 17.726], [9.513, 3.516, 19.691], [2.476, 3.534, 16.133], [6.021, 6.213, 19.876], [7.732, 10.286, 21.521], [4.055, 9.195, 15.679], [5.982, 5.072, 23.478], [6.02, 1.004, 19.839], [2.748, 0.397, 16.478], [7.649, 0.86, 17.822], [0.731, 10.288, 21.517], [9.431, 2.144, 18.102], [9.486, 7.884, 23.527], [4.227, 10.317, 19.374], [4.236, 9.032, 23.102], [0.73, 2.311, 21.71], [0.739, 4.763, 19.305], [6.366, 2.339, 15.975], [2.63, 3.729, 19.092], [9.526, 6.104, 19.652], [5.984, 6.446, 22.005], [4.233, 2.313, 21.712], [9.482, 6.447, 22.003], [5.983, 10.322, 23.48], [2.484, 10.325, 23.47], [8.753, 0.618, 12.993], [2.481, 2.634, 23.525], [4.163, 6.435, 18.028], [6.027, 2.327, 18.024], [4.399, 9.04, 17.749], [9.483, 2.634, 23.528], [7.51, 6.006, 17.791], [0.662, 0.993, 17.908], [7.12, 4.497, 15.801], [4.199, 7.606, 14.376], [0.475, 8.611, 18.278], [7.11, 7.989, 15.332], [6.924, 7.466, 14.054], [7.646, 3.499, 13.838], [0.246, 3.487, 15.01], [1.441, 1.483, 14.748], [2.412, 6.172, 19.899], [3.419, 5.562, 15.8], [7.953, 8.485, 18.452], [9.297, 5.251, 15.753], [1.839, 0.796, 12.325], [8.275, 8.626, 15.657], [4.23, 1.482, 18.106], [2.345, 0.58, 15.19], [7.601, 0.676, 14.961], [3.08, 4.203, 12.006], [6.166, 7.579, 16.265], [9.466, 7.182, 17.255], [9.446, 0.646, 19.797], [5.036, 4.182, 17.348]]}, "run_times": ["melt and quench of 2 cells with the learned potential PET-MAD, 64 runs (167 atoms): 2,367 to 5,486 s each on 4 vCPUs (AMD EPYC, Intel Xeon).", "r²SCAN relaxation, 128 runs (167 atoms): 151 to 1,305 s each on 16 vCPUs (AMD EPYC, Intel Xeon).", "HSE06 single point, 4 runs (167 atoms): 779 to 1,494 s each on 16 vCPUs (AMD EPYC, Intel Xeon)."]}